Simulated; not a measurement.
{"formula": "Cs2LiScCl6", "space_group": "R-3m", "property": "point defect", "of": {"defect": "interstitial Li"}, "method": {"name": "r²SCAN+rVV10 supercell at one k-point, searched from several starting structures in PBEsol, corrected for its size, and set against HSE06's band edges", "program": "VASP 6.6.1, with our DFT code for the band edges and the permittivity, and pydefect 0.10.1 for the correction"}, "notes": ["Charges from +1 to −1 were calculated, in a supercell of 60 atoms whose images lie 12.5 Å apart. There, at one mean-value k-point, away from Γ, VASP relaxed six defect structures with PBEsol, and then, with r²SCAN+rVV10, the best at each charge that the defect held. A relaxation stops, often at its first step in the second functional, once it is predicted to gain under 4 meV more in the first or 8 meV in the second, and that gain is counted. One that runs out of steps may have up to 50 meV left. The size correction (after Kumagai and Oba) uses a static permittivity of 7.4 to 8.5 by axis.", "Only its likeliest places were calculated, so a lower one may have been missed. Only the nearest neighbours are listed, so longer bonds may be left out. HSE06 often makes so wide a gap too narrow, by a few tenths of an eV or, in the widest, by over 2 eV, so levels may lie further from one edge or both than is given, and one just inside the true gap may be missed. The edges' error also passes into the formation energies of charged states, and of those with a shallow or localised carrier.", "The remaining notes are on the crystal's structure and ground state.", "The gap of a halide in r²SCAN+rVV10 is typically 25 to 35% too narrow, by our tests."], "structure": {"cell": {"a": 7.224, "c": 35.647}, "sites": [["Cs", "6c", 0, 0, 0.1261], ["Cs", "6c", 0, 0, 0.2893], ["Li", "6c", 0, 0, 0.4109], ["Sc", "3a", 0, 0, 0], ["Sc", "3b", 0, 0, 0.5], ["Cl", "18h", 0.1588, 0.8412, 0.4583], ["Cl", "18h", 0.1627, 0.8373, 0.0401]], "relaxed_in": "r²SCAN+rVV10", "starting_structure": "a measured one from the Crystallography Open Database"}, "values": {"host_band_gap_eV": 5.41, "stable_charges": [1, 0], "further_charges_may_be_stable": true, "transition_levels": [{"charges": "+1/0", "above_valence_band_eV": 4.03, "below_conduction_band_eV": 1.38, "kind": "electron localised at the defect"}], "formation_energy_with_fermi_level_at_valence_band_top_eV": {"+1": -3.64, "0": 0.39}, "formation_energy_with_fermi_level_in_mid_gap_eV": -0.93, "growth_for_these_energies": {"favours_the_defect": "most", "chemical_potentials_from_elements_at_0_K_eV": {"Li": -0.57}, "in_equilibrium_with": ["elemental Sc", "solid LiCl from the Materials Project", "solid Cs₃Li₂Cl₅ from the Materials Project"]}, "opposite_growth": {"chemical_potentials_from_elements_at_0_K_eV": {"Li": -3.28}, "in_equilibrium_with": ["Cl₂ gas at 1000 K and 1 bar", "solid Cs₃ScCl₆ from the Materials Project", "solid Cs₃Sc₂Cl₉ from the Materials Project"], "adds_to_formation_energy_eV": 2.72}, "unpaired_electrons": {"+1": 0, "0": 1}, "capture_of_a_carrier": {"charge_before": 0, "captures": "hole", "zero_phonon_line_eV": 4.03, "relaxation_energy_eV": 0.81, "mean_phonon_energy_meV": 36, "huang_rhys_factor": 22.7, "classical_barrier_to_nonradiative_capture_eV": 3.19, "emission_peak_if_radiative_eV": 3.22, "emission_width_at_300_K_eV": 0.52}}, "ground_state": {"method": "r²SCAN+rVV10", "program": "our DFT code", "energy_above_hull_meV_per_atom": 0, "magnetic_order": "none"}, "notes_on_the_results": {"notes": ["Aligned by the mean electrostatic potential, HSE06's valence-band top lies 0.57 eV below r²SCAN+rVV10's, and its conduction-band bottom 0.54 eV above r²SCAN+rVV10's, whose gap is 4.31 eV with the supercell's settings. Unless it is said below, a deep level stays put while those edges move, so its depth changes by that edge's shift.", "At the level (+1/0) the electron is localised on a single Sc (one with 6 Cl neighbours). Its energy is taken from the orbital that it fills, in the distorted cell with that orbital empty, since r²SCAN would spread it out, and moves with the conduction-band bottom from r²SCAN to HSE06. It isn't known whether the defect can turn negative, since no starting structure put a second electron into the first one's distortion.", "At a charge of +1, it has 4 Cl at 2.40 Å. At a charge of 0 the defect has the localised electron. 94% of its orbital is on one Sc. The Sc's 6 bonds to Cl, of 2.45 to 2.54 Å, lengthen by between 0.09 and 0.14 Å.", "From its element at 0 K, whatever else that would form, it costs 0.57 eV less.", "At a charge of 0 the defect can capture a hole from the valence-band top, which frees 4.03 eV. The atoms then move, by 3.1 amu^½ Å in mass-weighted distance, and give 0.81 eV to phonons, so the emission peaks at 3.22 eV. Of that relaxation, 0.31 eV is the correction for the cell's size, mostly for the ions' polarisation beyond it. The motion and its forces are only those within the cell. By the forces that set off that motion, the phonons' mean energy is 36 meV, and so the Huang–Rhys factor is 23. That makes the band 0.40 eV wide at half its height in the cold, and 0.52 eV at 300 K. The two states' parabolas cross 3.2 eV up, which is the classical barrier to capture without light. Any error in HSE06's gap passes into these energies. Stiff modes rule the phonons' mean energy, so the Huang–Rhys factor is a lower bound. The hole is taken from its band's edge, though by this method it first traps itself in this crystal, by 0.81 eV, which would lower the zero-phonon line by as much. In our tests in GaN, this method's emission peaks were 0.15 to 0.9 eV too low.", "By this method an electron also traps itself in the perfect crystal, by 0.75 eV, so no more than the rest of its depth binds it to the defect.", "Cl₂ is taken as no richer than at 1000 K and 1 bar, and all else is at 0 K. With the Fermi level less than 3.64 eV above the valence-band top its energy is below zero, so it would form until it had pushed the Fermi level back."], "on_the_method": {"known_error": "This sort of defect wasn't checked systematically, but donors' levels deeper than 0.1 eV were 0.4 eV from measured ones on average, and anion vacancies' 0.6 eV; formation energies were 0.5 eV off for Schottky and Frenkel pairs, nearly all in halides, and a like calculation of neutral oxygen vacancies was 0.8 eV off."}}, "run_times": {"this_property": ["Our DFT code, r²SCAN single point, 2 runs (20 atoms): 8 s (25 k-points) and 22 s (108 k-points) on 4 vCPUs (AMD EPYC).", "Our DFT code, r²SCAN single point with band energies (20 atoms, 25 k-points, bands at 26 k-points): 11 s on 16 vCPUs (AMD EPYC).", "Our DFT code, r²SCAN single point with band energies (20 atoms, 25 k-points, bands at 3 k-points): 10 s on 4 vCPUs (AMD EPYC).", "Our DFT code, HSE06 single point (20 atoms, 16 k-points): 31 s on 16 vCPUs (AMD EPYC).", "Our DFT code, r²SCAN single point with band energies (20 atoms, 32 k-points, bands at 4 k-points): 24 s on 4 vCPUs (Intel Xeon).", "Our DFT code, r²SCAN DFPT Γ-point phonons, permittivity and Born charges with their ground state (20 atoms, 25 k-points, further k-points of its own for the field's response): 31 s on 16 vCPUs (AMD EPYC).", "pydefect, finite-size charge corrections, 11 runs: 2 to 3 s each on 4 vCPUs (AMD EPYC), summing to 29 s.", "Its runs, timed or not, include those on the perfect crystal, and any on an element, but not those behind its hull of competing phases."]}}